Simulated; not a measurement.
{"series": "Core levels after adsorption of O on the bare nonpolar faces of hexagonal semiconductors", "what_changes": "the compound", "about": "These values are gathered from the members' own records, and the series may have further members that aren't given here. A pair of members is compared in the methods that have both. The methods disagree on it if two put it in opposite orders, each by more than any stated margin, and it's otherwise too close to tell if one is within that margin. Signs are counted likewise. A percentage is null where the mean size is within the margin. Agreement between methods doesn't show that they're right.", "quantities": [{"quantity": "O 1s binding energy from the clean face's vacuum level, in eV", "methods_and_checks": ["Plane-wave PAW DFT in VASP 6.6.1, as the difference of total energies with and without a core hole, corrected on a surface for the hole's periodic images. Each functional takes the same structure, which r²SCAN+rVV10 in our DFT code relaxed, mostly from a learned potential's proposal. Each element's binding energies are tied to one measured line, so the functionals' agreement on their size shows little, and it's their changes between members that test them. The runs have a frozen core, and on our test molecules r²SCAN's 2p shifts of Al, Si, P and S were on average 6 to 7% larger than all-electron PySCF's, by up to 0.6 eV, and some metals' were off by as large a share or more. A small shift whose initial- and final-state parts nearly cancel can be off by a larger one. A member with unlike atoms of an element gives the sort that its note names. Unless the quantity names an element, that atom can be of another element from one member to the next, as the one that binds comes first. Outside metals each face has its own zero, its vacuum level, so a change of binding energy between faces includes that of their potentials, and spectra wouldn't show it as it stands. Members can differ in their site and coverage, and their own records have the known errors."], "members": [{"member": "bare 4H-SiC(11-20)", "note": "1s of O, bonded to 3 Si of the surface", "r²SCAN": 537.79, "HSE06": 537.68, "PBEsol": 537.83}, {"member": "bare GaN(10-10)", "note": "1s of O, bonded to N and Ga of the surface; its sort is unchecked against measurements", "r²SCAN": 535.44, "HSE06": 535.42, "PBEsol": 535.66}], "agreement": {"margin": 0.1, "all methods": {"on_each_member's_sign": {"agree": 2, "disagree": 0}, "on_each_pair's_order": {"agree": 1, "disagree": 0}}, "HSE06 against r²SCAN": {"on_each_member's_sign": {"agree": 2, "disagree": 0}, "on_each_pair's_order": {"agree": 1, "disagree": 0}, "mean_difference": -0.065, "mean_absolute_difference_as_percent_of_the_mean_size": 0.0, "mean_absolute_difference_in_changes_between_members_as_percent_of_their_mean_size": 3.8}, "PBEsol against r²SCAN": {"on_each_member's_sign": {"agree": 2, "disagree": 0}, "on_each_pair's_order": {"agree": 1, "disagree": 0}, "mean_difference": 0.13, "mean_absolute_difference_as_percent_of_the_mean_size": 0.0, "mean_absolute_difference_in_changes_between_members_as_percent_of_their_mean_size": 7.7}}}, {"quantity": "shift from the substrate's own line, of a surface atom that the species has changed, in eV", "methods_and_checks": ["Plane-wave PAW DFT in VASP 6.6.1, as the difference of total energies with and without a core hole, corrected on a surface for the hole's periodic images. Each functional takes the same structure, which r²SCAN+rVV10 in our DFT code relaxed, mostly from a learned potential's proposal. Each element's binding energies are tied to one measured line, so the functionals' agreement on their size shows little, and it's their changes between members that test them. The runs have a frozen core, and on our test molecules r²SCAN's 2p shifts of Al, Si, P and S were on average 6 to 7% larger than all-electron PySCF's, by up to 0.6 eV, and some metals' were off by as large a share or more. A small shift whose initial- and final-state parts nearly cancel can be off by a larger one. A member with unlike atoms of an element gives the sort that its note names. Unless the quantity names an element, that atom can be of another element from one member to the next, as the one that binds comes first. Outside metals each face has its own zero, its vacuum level, so a change of binding energy between faces includes that of their potentials, and spectra wouldn't show it as it stands. Members can differ in their site and coverage, and their own records have the known errors."], "members": [{"member": "bare 4H-SiC(11-20)", "note": "2p3/2 of surface Si bonded to 3 C, and to O of the species", "r²SCAN": 0.55, "HSE06": 0.55, "PBEsol": 0.53}, {"member": "bare GaN(10-10)", "note": "2p3/2 of surface Ga bonded to 3 N, and to O of the species; its sort is unchecked against measurements", "r²SCAN": 0.45, "HSE06": 0.54, "PBEsol": 0.41}], "agreement": {"margin": 0.1, "all methods": {"on_each_member's_sign": {"agree": 2, "disagree": 0}, "on_each_pair's_order": {"agree": 0, "disagree": 0, "too_close_to_tell": 1}}, "HSE06 against r²SCAN": {"on_each_member's_sign": {"agree": 2, "disagree": 0}, "on_each_pair's_order": {"agree": 0, "disagree": 0, "too_close_to_tell": 1}, "mean_difference": 0.045, "mean_absolute_difference_as_percent_of_the_mean_size": 9.0, "mean_absolute_difference_in_changes_between_members_as_percent_of_their_mean_size": 90.0}, "PBEsol against r²SCAN": {"on_each_member's_sign": {"agree": 2, "disagree": 0}, "on_each_pair's_order": {"agree": 0, "disagree": 0, "too_close_to_tell": 1}, "mean_difference": -0.03, "mean_absolute_difference_as_percent_of_the_mean_size": 6.0, "mean_absolute_difference_in_changes_between_members_as_percent_of_their_mean_size": 20.0}}}]}